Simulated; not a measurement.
{"formula": "Ba2VO2F5", "space_group": "P-1", "property": "Seebeck coefficient against doping and temperature", "of": {"carriers": "holes"}, "method": {"name": "Boltzmann equation at a constant relaxation time, on r²SCAN's bands with spin–orbit coupling", "program": "The DFT code and BoltzTraP2 26.3.1", "known_error": "In our only tests with gaps over 1 eV in r²SCAN, on three oxides and TiCoSb, whose gaps reach 2.2 eV, it fell short of all 14 measured coefficients, typically by a third."}, "notes": ["BoltzTraP2 interpolated the bands from 82 k-points that symmetry leaves distinct, and misses further points near the edges by about 1 meV.", "Each mass is that of one parabolic band with as many holes and the same conductivity or Seebeck coefficient.", "The values without an axis are for grains of all orientations side by side. In so low a symmetry the axes are the conductivity's principal ones, which are found anew at each doping and temperature.", "While one sign of carrier conducts, the coefficient depends on how the relaxation time changes with energy, and not on its length. The second set of values has scattering in proportion to the density of states, which in doped crystals missed measurements by more, nearly always falling short, and sometimes had the wrong sign.", "Doping only moves the Fermi level in the static crystal's bands, which is crude at 10²¹ per cm³. Phonon drag and polarons are left out, and whether the crystal can be so doped or so heated isn't calculated.", "The remaining notes are on the crystal's structure and ground state.", "In our tests on thirteen oxides of pentavalent V, the gap in r²SCAN was from 13% narrower than the measured one to 30% wider, and more often wider."], "caution": "Some of these results are doubtful; see the notes after them.", "structure": {"cell": {"a": 5.795, "b": 7.632, "c": 8.71, "alpha": 102.15, "beta": 108.24, "gamma": 110.48}, "sites": [["Ba", "2i", 0.0319, 0.2392, 0.3918], ["Ba", "2i", 0.2757, 0.7771, 0.2295], ["V", "2i", 0.3956, 0.3067, 0.0931], ["O", "2i", 0.0908, 0.2559, 0.0853], ["O", "2i", 0.4941, 0.1649, 0.1848], ["F", "2i", 0.175, 0.6044, 0.4291], ["F", "2i", 0.2562, 0.0159, 0.4925], ["F", "2i", 0.2674, 0.1506, 0.8584], ["F", "2i", 0.2933, 0.5371, 0.9526], ["F", "2i", 0.4393, 0.4556, 0.7142]], "relaxed_in": "r²SCAN", "starting_structure": "a guess, made by putting other elements into another crystal's structure, and relaxing or resizing it with learned potentials"}, "values": {"net_doping_per_cm3": [1e+18, 1e+19, 1e+20, 1e+21], "seebeck_coefficient_microvolt_per_K": {"300 K": [749, 551, 351, 144], "600 K": [785, 587, 388, 187], "900 K": [810, 612, 413, 213]}, "seebeck_coefficient_with_scattering_by_density_of_states_microvolt_per_K": {"300 K": [747, 549, 350, 151], "600 K": [799, 601, 402, 203], "900 K": [829, 631, 433, 234]}, "seebeck_coefficient_by_axis_microvolt_per_K": {"best conducting": {"300 K": [749, 551, 352, 144], "600 K": [785, 587, 388, 187], "900 K": [809, 611, 412, 212]}, "second": {"300 K": [739, 541, 341, 133], "600 K": [775, 576, 378, 175], "900 K": [798, 600, 401, 202]}, "third": {"300 K": [763, 564, 365, 158], "600 K": [798, 600, 401, 200], "900 K": [830, 632, 434, 232]}}, "conductivity_over_relaxation_time_1e18_per_ohm_m_s": {"300 K": [0.00094, 0.0094, 0.092, 0.77], "600 K": [0.00051, 0.0051, 0.05, 0.44], "900 K": [0.00037, 0.0037, 0.037, 0.34]}, "conductivity_over_relaxation_time_by_axis_1e18_per_ohm_m_s": {"best conducting": {"300 K": [0.002, 0.02, 0.2, 1.7], "600 K": [0.0011, 0.011, 0.11, 0.97], "900 K": [0.0008, 0.008, 0.08, 0.73]}, "second": {"300 K": [0.00047, 0.0047, 0.046, 0.38], "600 K": [0.00024, 0.0024, 0.023, 0.2], "900 K": [0.00016, 0.0016, 0.016, 0.15]}, "third": {"300 K": [0.0003, 0.003, 0.029, 0.26], "600 K": [0.00018, 0.0018, 0.018, 0.16], "900 K": [0.00014, 0.0014, 0.014, 0.13]}}, "fermi_level_below_the_valence_band_top_eV": {"300 K": [-0.2, -0.14, -0.08, -0.01], "600 K": [-0.42, -0.3, -0.18, -0.06], "900 K": [-0.66, -0.48, -0.3, -0.11]}, "conductivity_mass_in_electron_masses": {"300 K": [30, 30, 31, 36], "600 K": [56, 56, 56, 63], "900 K": [76, 76, 77, 84]}, "seebeck_mass_in_electron_masses": {"300 K": [7.2, 7.2, 7.1, 5.8], "600 K": [4.8, 4.8, 4.7, 4.3], "900 K": [3.9, 3.9, 3.8, 3.6]}, "highest_power_factor_over_relaxation_time_1e10_W_per_m_K2_s": {"300 K": 1.9, "600 K": 1.6, "900 K": 1.5}, "doping_at_that_power_factor_per_cm3": {"300 K": 5e+20, "600 K": 8e+20, "900 K": 1e+21}, "seebeck_coefficient_at_that_power_factor_microvolt_per_K": {"300 K": 202, "600 K": 204, "900 K": 213}, "gap_of_these_bands_eV": 3.71}, "ground_state": {"method": "r²SCAN", "program": "dft", "energy_above_hull_meV_per_atom": 0, "magnetic_order": "none"}, "notes_on_the_results": {"notes": ["The holes are so heavy that they may hop rather than move in bands, which the calculation assumes.", "The bands have a gap of 3.71 eV, against a gap of 3.71 eV without spin–orbit coupling.", "Within 0.3 eV of their top, the valence bands have maxima at Γ (one valley) and at the zone-boundary point k = (0.5, 0, 0) (one valley, 0.13 eV lower). Here k is in the reciprocal axes of the conventional cell. Valleys with a barrier of under 15 meV between them count as one.", "The highest power factor is sought among the dopings of 10¹⁷ to 10²¹ per cm³ that give the coefficient the carriers' own sign, and leave the Fermi level within 0.5 eV of the gap. At 900 K it is still rising at one of those limits."]}, "run_times": {"this_property": ["r²SCAN+SOC single point with band energies, 2 runs (20 atoms, 36 k-points): 23 s (bands at 40 k-points) and 83 s (bands at 82 k-points) on 16 vCPUs.", "BoltzTraP2, band interpolation and Boltzmann transport (20 atoms, 20 bands, 82 irreducible k-points): 5 s on 4 vCPUs (AMD EPYC).", "BoltzTraP2, band interpolation and search for valleys (20 atoms, 20 bands, 82 irreducible k-points): 3 s on 4 vCPUs (AMD EPYC).", "Together these used 29 vCPU-minutes."]}}